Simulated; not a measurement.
{"formula": "Sr3Pd3Ga2", "space_group": "Pnma", "property": "orbital make-up of the electronic states", "method": {"name": "r²SCAN, with Löwdin's projections of the states", "program": "our DFT code", "known_error": "In our tests on 61 crystals, our DFT code and VASP agreed within 0.05 eV on a centre and 1 point on a share nine times in ten, but another choice of orbitals often changes a share by 10 to 60% of itself, and typically moves a centre by 0.1 eV, or by 0.3 for an early metal's d and 0.7 for a metal's p."}, "notes": ["Our DFT code projects the states on free atoms' orbitals, made orthogonal by Löwdin's method, and our own script averages over energy, so counts and shares are approximate.", "A shell's centre is the mean energy of the middle 80% of its filled states, over all its element's atoms, and its marks are the means around their 10% and 90% points. Its count includes its share of the bonds, so a formally empty shell has one too.", "Energies are from the Fermi level, and states are counted down to −12 eV, or −17 for Ga 4s and Ga 4p. A shell may have gaps between its marks, so its centre is a mean and needn't be a level. Weight in a distant band can pull a mark far out, and the centre too.", "Densities of states are of both spins, and are converged to about 5%, except beside narrow peaks and in dips. Those at the Fermi level are averaged over about 0.1 eV, so beside a steep edge they take in its tail.", "The rest of the states lies in shells that aren't named, such as most elements' outer s, or in no orbital, as between the atoms. Most metals' empty p shells aren't projected on, so their neighbours' counts and shares take in part of that weight.", "The empty d shell of Sr is projected on for the shares, and not for the counts.", "The d shell of Sr is wide enough to take in part of the neighbours' states, so its weight at the Fermi level can be too high."], "values": {"filled_shells": {"Pd 4d": {"electrons_per_atom": 9.5, "centre_eV": -3.01, "lower_mark_eV": -3.9, "upper_mark_eV": -2.3}, "Ga 4s": {"electrons_per_atom": 1.5, "centre_eV": -6.28, "lower_mark_eV": -7.5, "upper_mark_eV": -1.5}, "Ga 4p": {"electrons_per_atom": 2.6, "centre_eV": -2.2, "lower_mark_eV": -4.0, "upper_mark_eV": -0.3}}, "states_at_the_fermi_level_per_eV_per_atom": 0.34, "mean_states_per_eV_per_atom_in_ranges_from_the_fermi_level": {"−1.5 to 0 eV": 0.4, "−0.3 to 0 eV": 0.43, "0 to 0.3 eV": 0.48, "0 to 1.5 eV": 0.53}, "shares_at_the_fermi_level_percent": {"Ga 4p": 37, "Sr 4d": 34, "Pd 4d": 12, "Ga 4s": 2, "the rest": 15}, "states_at_the_fermi_level_per_eV_per_atom_of_its_element": {"Sr 4d": 0.31, "Pd 4d": 0.11, "Ga 4s": 0.031, "Ga 4p": 0.5}}, "structure": {"cell": {"a": 8.182, "b": 15.315, "c": 6.248}, "sites": [["Sr", "4c", 0.1633, 0.25, 0.1104], ["Sr", "8d", 0.0245, 0.1058, 0.6447], ["Pd", "4c", 0.317, 0.25, 0.5568], ["Pd", "8d", 0.1554, 0.04, 0.1056], ["Ga", "8d", 0.1362, 0.5953, 0.8679]], "relaxed_in": "r²SCAN", "starting_structure": "a calculated one from the Alexandria database"}, "ground_state": {"method": "r²SCAN", "program": "our DFT code", "energy_above_hull_meV_per_atom": 0, "magnetic_order": "none"}, "notes_on_the_results": {"notes": ["Within 1.5 eV of the Fermi level the density of states, per eV and atom and averaged over about 0.1 eV, is highest (0.67) at the upper end of that range. Within 1.5 eV of the Fermi level it is lowest (0.27) at −1.25 eV."]}, "run_times": {"this_property": ["Our DFT code, r²SCAN single point with density of states, 2 runs (32 atoms, 90 k-points, 440-point k-mesh for the density of states): 4.1 to 5.5 min each on 16 vCPUs (Intel Xeon).", "Of these, the runs added for the analysis of the shells (methods run: r²SCAN) used 66 vCPU-minutes.", "Of these, the runs added for the analysis of the Fermi level (methods run: r²SCAN) used 89 vCPU-minutes.", "A calculation may also rest on runs that weren't added for it."]}}